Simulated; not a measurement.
{"title": "Infrared bands before and after a step. Ligand exchange on a hydrogen-ended face, on Si(100)-(2×1), with one H on each dimer atom: Ru(EtCp)(dmpd) binds at Si–H and loses dmpd as Hdmpd", "sort": "ligand exchange on a hydrogen-ended face", "process": "Steps of this sort occur in a precursor's half-cycle of atomic layer deposition. These molecules and this surface are one of many combinations that were calculated for comparison, and need not be a working process.", "equation": "Si–H* + Ru(EtCp)(dmpd) → Si–Ru(EtCp)* + Hdmpd", "notation": "A star marks what is bound to the surface. EtCp is ethylcyclopentadienyl and dmpd is 2,4-dimethylpentadienyl.", "surface": "Si(100)-(2×1), with one H on each dimer atom", "molecules": ["Ru(EtCp)(dmpd), (2,4-dimethylpentadienyl)(ethylcyclopentadienyl)ruthenium (DER)", "Hdmpd, 2,4-dimethyl-1,3-pentadiene"], "series": [{"series": "on several surfaces: Ru(EtCp)(dmpd) binds at X–H and loses dmpd as Hdmpd", "what_changes": "the surface", "here": "Si(100)-(2×1), with one H on each dimer atom"}], "method": {"structures": "The slab was cut from the bulk crystal, with 7 atomic layers and an H-capped back. The lowest 2 layers and their H are held. The cell has r²SCAN+rVV10's own lattice constants. This is the flat monohydride, whereas a wafer that was last cleaned in HF is rougher and richer in H. A learned potential (or in a few steps a rule) proposed the step's product, and r²SCAN+rVV10 in our DFT code relaxed it and the surface before the step. Lower forms may exist. The periodic cell is 10.87 by 10.87 Å at 90°, with about 10 Å of vacuum along z. For this record each method relaxed all but the 32 held atoms again, in that same cell, by our quasi-Newton optimiser on VASP's forces, to 0.015 eV/Å unless a doubt says otherwise.", "dft": "Plane-wave PAW DFT in VASP 6.6.1, with a cutoff of 520 eV, a 2×2 mesh of k-points shifted from Γ by 0.5 and 0.5 of a step, Gaussian smearing of 0.01 eV, a dipole correction, and no spin unless a note says so. A value is r²SCAN+rVV10's unless it names another method.", "vibrations": "Each method's force constants are from central differences of its forces, at ±0.03 Å, or ±0.015 Å for an H on C, N, O, F or another H. Only the atoms whose positions are listed move: the added and the reacting groups, some other groups whose bond to H the step stretches, shortens or turns, and some of the atoms that hold them. The others are held in place, and atoms that a translation of the slab relates share their constants.", "bands": "A band gathers nearby modes with one assignment, and gives their summed intensity and their mean wavenumber, weighted by the intensities of r²SCAN+rVV10's modes. Another method's modes, and those with every moving H replaced by D, are matched by overlap, and left out where that is poor. Modes under 300 cm⁻¹ aren't given, nor the slab's own, nor most that are dark because like groups move out of phase. A band's coupling is the kinetic energy that the held neighbours would have as free masses, as a share of its own. It's stated from 4%, where the band is less sure, and the band is left out from 8%, or from 30% for a ligand's own motion. Some that are given still lie among the slab's own phonons, and would mix with them.", "assignments": "Our code makes the assignments, by each bond's share of the potential energy and the bends' kinetic energies. Shares are rough for bends, and for bonds in a ring or a bridge, so a name with a share under half is unsure too. “On” lists a group's bonded neighbours, and a dash says nothing of a bond's order. Symmetric and antisymmetric compare a bridge's bonds to like atoms, and otherwise the like bonds of the atom that is named first. A skeletal bend changes the directions of the named atom's bonds to heavy atoms. Its share is scaled down above 1100 cm⁻¹, where such motion is mostly recoil. A force constant is the Cartesian one between the bond's two atoms, along the bond, and not a valence one.", "intensities": "An intensity is the usual double-harmonic one, per mole of cells, for only the named directions of the field. The normal one is from the slope of the whole cell's dipole, so it includes the slab's screening, and is that for a field in the vacuum. That slope is found from the forces in fields of ±0.1 V/Å. The in-plane one sums both directions, from PBEsol's Born charges by perturbation theory, with no dipole correction. These are rough on so few k-points, and what their sum misses zero by is taken off the slab's own heavy atoms. ", "anharmonicity": "“With anharmonicity” is an estimate for stretches of H, which takes each bond as a Morse oscillator whose exponent is from DFT's forces at ±0.06 Å, with one exponent for all of a carbon's H. It's rough for hydrogen-bonded groups."}, "known_errors": ["Against 31 measured bands of groups on semiconductors, r²SCAN+rVV10's wavenumbers (with anharmonicity for stretches of H, and otherwise harmonic) are a median 0.6% off, or 12 cm⁻¹, with 12 too high. 30 are within 6%, and the worst is 7% off. Of 23 differences of 20 cm⁻¹ or more between like bands, 23 have the right sign, and their median error is 30%. That passed our marks, which were a median of 2.5%, nine in ten within 6%, four signs in five, and differences to 50%.", "Intensities weren't checked on surfaces. In 21 measured bands of 8 small gases, r²SCAN+rVV10's are a median 18% off, and lie between 0.7 and 1.6 times the measured ones, which are themselves unsure by 10 to 20%.", "On 10 structures, letting one more shell of atoms move moved the bands above 1200 cm⁻¹ by a median of under 0.1% (at most 0.9%), and moved or split the lower ones by a median 0.7% (at most 7.4%). The former's intensities of over 10 km/mol changed by a median of under 1% (at most 87%).", "On 10 structures, a cutoff of 800 eV with finer grids (or on a metal a finer k-mesh and semicore shells) moved the bands above 1200 cm⁻¹ by a median 0.4% (at most 0.9%), and moved or split the lower ones by a median 0.2% (at most 2.1%). The former's intensities of over 10 km/mol changed by a median 3% (at most 25%).", "Wavenumbers are unscaled, and are for this one structure at rest, with its periodic images moving in phase. Overtones, Fermi resonances, line widths, temperature, other conformers and sites, and coupling to groups that are held are all left out."], "before_the_step": {"moving_atoms": "Si₆H₆", "modes_given": "18 of 36", "bands": [{"assignment": "Si–H stretch of SiH on three Si", "at": "Si50 Si51 Si53 Si54 Si55 Si56", "modes": 6, "harmonic_per_cm": {"r²SCAN+rVV10": 2158, "rev-vdW-DF2": 2083, "PBEsol": 2097}, "range_per_cm": [2151, 2163], "by_field_per_cm": {"normal": 2163, "in_plane": 2153}, "with_anharmonicity_per_cm": 2077, "harmonic_with_D_per_cm": 1552, "bond_Å": {"r²SCAN+rVV10": 1.493, "rev-vdW-DF2": 1.505, "PBEsol": 1.506}, "force_constant_eV_per_Å2": 16.1}, {"assignment": "bend of SiH on three Si", "at": "Si50 Si51 Si53 Si54 Si55 Si56", "modes": 12, "harmonic_per_cm": {"r²SCAN+rVV10": 622, "rev-vdW-DF2": 596, "PBEsol": 587}, "range_per_cm": [597, 639], "harmonic_with_D_per_cm": 457, "normal_intensity_km_per_mol": {"r²SCAN+rVV10": 1.2, "rev-vdW-DF2": 1.2, "PBEsol": 0.8}}], "agreement": "rev-vdW-DF2's wavenumbers lie a mean 3.8% below r²SCAN+rVV10's. PBEsol's wavenumbers lie a mean 4.2% below r²SCAN+rVV10's.", "positions_Å": "Si50 5.94 7.65 13.69; Si51 13.08 11.38 13.69; Si53 7.65 5.94 13.69; Si54 10.36 8.66 13.69; Si55 8.66 10.36 13.69; Si56 11.38 13.08 13.69; H74 5.56 8.02 15.09; H75 13.46 11.00 15.09; H77 8.02 5.57 15.09; H78 10.74 8.28 15.09; H79 8.28 10.74 15.09; H80 11.00 13.46 15.09"}, "after_the_step": {"moving_atoms": "RuSi₆C₇H₁₄", "modes_given": "55 of 84", "bands": [{"assignment": "C–H stretch of CH on two C and Ru", "at": "C82 C86 C87 C88", "modes": 4, "harmonic_per_cm": {"r²SCAN+rVV10": 3214, "rev-vdW-DF2": 3131, "PBEsol": 3138}, "range_per_cm": [3199, 3227], "with_anharmonicity_per_cm": 3088, "harmonic_with_D_per_cm": 2380, "normal_intensity_km_per_mol": {"r²SCAN+rVV10": 1.5, "rev-vdW-DF2": 1.3, "PBEsol": 1.2}, "in_plane_intensity_km_per_mol": {"PBEsol": 4.9}, "bond_Å": {"r²SCAN+rVV10": 1.081, "rev-vdW-DF2": 1.089, "PBEsol": 1.092}, "force_constant_eV_per_Å2": 33.8}, {"assignment": "antisymmetric C–H stretch of CH₃ on C", "at": "C85", "modes": 2, "harmonic_per_cm": {"r²SCAN+rVV10": 3095, "rev-vdW-DF2": 3008, "PBEsol": 3028}, "range_per_cm": [3087, 3100], "by_field_per_cm": {"normal": 3088, "in_plane": 3096}, "with_anharmonicity_per_cm": 2966, "harmonic_with_D_per_cm": 2292, "normal_intensity_km_per_mol": {"r²SCAN+rVV10": 5.1, "rev-vdW-DF2": 4.1, "PBEsol": 3.3}, "in_plane_intensity_km_per_mol": {"PBEsol": 37}, "bond_Å": {"r²SCAN+rVV10": 1.093, "rev-vdW-DF2": 1.102, "PBEsol": 1.103}, "force_constant_eV_per_Å2": 29.8}, {"assignment": "antisymmetric C–H stretch of CH₂ on two C", "at": "C84", "modes": 1, "harmonic_per_cm": {"r²SCAN+rVV10": 3022, "rev-vdW-DF2": 2939, "PBEsol": 2958}, "with_anharmonicity_per_cm": 2888, "harmonic_with_D_per_cm": 2236, "normal_intensity_km_per_mol": {"r²SCAN+rVV10": 0.5, "rev-vdW-DF2": 0.1, "PBEsol": 0.4}, "in_plane_intensity_km_per_mol": {"PBEsol": 8.2}, "bond_Å": {"r²SCAN+rVV10": 1.097, "rev-vdW-DF2": 1.106, "PBEsol": 1.108}, "force_constant_eV_per_Å2": 28.6}, {"assignment": "symmetric C–H stretch of CH₃ on C", "at": "C85", "modes": 1, "harmonic_per_cm": {"r²SCAN+rVV10": 3013, "rev-vdW-DF2": 2934, "PBEsol": 2942}, "with_anharmonicity_per_cm": 2885, "harmonic_with_D_per_cm": 2166, "normal_intensity_km_per_mol": {"r²SCAN+rVV10": 1.6, "rev-vdW-DF2": 1.6, "PBEsol": 1.3}, "in_plane_intensity_km_per_mol": {"PBEsol": 32}, "bond_Å": {"r²SCAN+rVV10": 1.094, "rev-vdW-DF2": 1.103, "PBEsol": 1.104}, "force_constant_eV_per_Å2": 29.7}, {"assignment": "symmetric C–H stretch of CH₂ on two C", "at": "C84", "modes": 1, "harmonic_per_cm": {"r²SCAN+rVV10": 2979, "rev-vdW-DF2": 2897, "PBEsol": 2915}, "with_anharmonicity_per_cm": 2844, "harmonic_with_D_per_cm": 2170, "normal_intensity_km_per_mol": {"r²SCAN+rVV10": 15, "rev-vdW-DF2": 15, "PBEsol": 10}, "in_plane_intensity_km_per_mol": {"PBEsol": 5.3}, "bond_Å": {"r²SCAN+rVV10": 1.1, "rev-vdW-DF2": 1.109, "PBEsol": 1.11}, "force_constant_eV_per_Å2": 28.0}, {"assignment": "Si–H stretch of SiH on three Si", "at": "Si50 Si51 Si53 Si56", "modes": 4, "harmonic_per_cm": {"r²SCAN+rVV10": 2131, "rev-vdW-DF2": 2056, "PBEsol": 2069}, "range_per_cm": [2128, 2138], "by_field_per_cm": {"normal": 2138, "in_plane": 2129}, "with_anharmonicity_per_cm": 2050, "harmonic_with_D_per_cm": 1533, "bond_Å": {"r²SCAN+rVV10": 1.496, "rev-vdW-DF2": 1.509, "PBEsol": 1.51}, "force_constant_eV_per_Å2": 15.7}, {"assignment": "symmetric stretch of H on Ru and Si", "at": "H78", "mixed_with": "antisymmetric stretch of H on Ru and Si (16%)", "modes": 1, "harmonic_per_cm": {"r²SCAN+rVV10": 1629, "rev-vdW-DF2": 1579, "PBEsol": 1657}, "harmonic_with_D_per_cm": 1157}, {"assignment": "C–C stretch of CH on two C and Ru", "at": "C82 C87", "share_percent": 28, "mixed_with": "bend of CH on two C and Ru (23%); C–C stretch of CH₂ on two C (16%)", "modes": 1, "harmonic_per_cm": {"r²SCAN+rVV10": 1496, "rev-vdW-DF2": 1458, "PBEsol": 1465}, "harmonic_with_D_per_cm": 1453, "normal_intensity_km_per_mol": {"r²SCAN+rVV10": 0.5, "rev-vdW-DF2": 0.4, "PBEsol": 0.5}, "in_plane_intensity_km_per_mol": {"PBEsol": 20}, "bond_Å": {"r²SCAN+rVV10": 1.428, "rev-vdW-DF2": 1.434, "PBEsol": 1.432}, "force_constant_eV_per_Å2": 27.7}, {"assignment": "antisymmetric deformation of CH₃ on C", "at": "C85", "share_percent": 73, "modes": 2, "harmonic_per_cm": {"r²SCAN+rVV10": 1478, "rev-vdW-DF2": 1434, "PBEsol": 1412}, "range_per_cm": [1477, 1487], "harmonic_with_D_per_cm": 1063, "normal_intensity_km_per_mol": {"r²SCAN+rVV10": 1.2, "rev-vdW-DF2": 1.1, "PBEsol": 1.5}, "in_plane_intensity_km_per_mol": {"PBEsol": 18}}, {"assignment": "scissor of CH₂ on two C", "at": "C84", "share_percent": 76, "modes": 1, "harmonic_per_cm": {"r²SCAN+rVV10": 1454, "rev-vdW-DF2": 1411, "PBEsol": 1390}, "normal_intensity_km_per_mol": {"r²SCAN+rVV10": 2.0, "rev-vdW-DF2": 2.0, "PBEsol": 2.3}, "in_plane_intensity_km_per_mol": {"PBEsol": 6.1}}, {"assignment": "C–C stretch of CH on two C and Ru", "at": "C87", "share_percent": 42, "mixed_with": "bend of CH on two C and Ru (34%)", "modes": 1, "harmonic_per_cm": {"r²SCAN+rVV10": 1423, "rev-vdW-DF2": 1385, "PBEsol": 1387}, "normal_intensity_km_per_mol": {"r²SCAN+rVV10": 0.3, "rev-vdW-DF2": 0.6, "PBEsol": 1.0}, "in_plane_intensity_km_per_mol": {"PBEsol": 3.6}, "bond_Å": {"r²SCAN+rVV10": 1.42, "rev-vdW-DF2": 1.427, "PBEsol": 1.426}, "force_constant_eV_per_Å2": 29.6}, {"assignment": "umbrella of CH₃ on C", "at": "C85", "share_percent": 74, "modes": 1, "harmonic_per_cm": {"r²SCAN+rVV10": 1392, "rev-vdW-DF2": 1356}, "normal_intensity_km_per_mol": {"r²SCAN+rVV10": 0.5, "rev-vdW-DF2": 0.5}}, {"assignment": "C–C stretch of CH on two C and Ru", "at": "C82 C86 C88", "share_percent": 42, "mixed_with": "bend of CH on two C and Ru (26%)", "modes": 2, "harmonic_per_cm": {"r²SCAN+rVV10": 1375, "rev-vdW-DF2": 1342, "PBEsol": 1349}, "range_per_cm": [1371, 1385], "harmonic_with_D_per_cm": 1313, "normal_intensity_km_per_mol": {"r²SCAN+rVV10": 1.6, "rev-vdW-DF2": 1.0, "PBEsol": 0.1}, "in_plane_intensity_km_per_mol": {"PBEsol": 20}, "bond_Å": {"r²SCAN+rVV10": 1.438, "rev-vdW-DF2": 1.444, "PBEsol": 1.442}, "force_constant_eV_per_Å2": 26.5}, {"assignment": "bend of CH on two C and Ru", "at": "C86 C87 C88", "share_percent": 33, "mixed_with": "C–C stretch of CH on two C and Ru (26%); wag of CH₂ on two C (19%)", "modes": 1, "harmonic_per_cm": {"r²SCAN+rVV10": 1328, "rev-vdW-DF2": 1294, "PBEsol": 1289}, "normal_intensity_km_per_mol": {"r²SCAN+rVV10": 5.3, "rev-vdW-DF2": 5.7, "PBEsol": 6.4}, "in_plane_intensity_km_per_mol": {"PBEsol": 9.5}}, {"assignment": "twist of CH₂ on two C", "at": "C84", "share_percent": 58, "mixed_with": "rock of CH₃ on C (25%)", "modes": 1, "harmonic_per_cm": {"r²SCAN+rVV10": 1279, "rev-vdW-DF2": 1241, "PBEsol": 1225}, "harmonic_with_D_per_cm": 976, "normal_intensity_km_per_mol": {"r²SCAN+rVV10": 2.1, "rev-vdW-DF2": 2.1, "PBEsol": 2.4}, "in_plane_intensity_km_per_mol": {"PBEsol": 1.6}}, {"assignment": "bend of CH on two C and Ru", "at": "C82 C86 C87 C88", "share_percent": 41, "mixed_with": "C–C stretch of CH on two C and Ru (22%)", "modes": 2, "harmonic_per_cm": {"r²SCAN+rVV10": 1219, "rev-vdW-DF2": 1188, "PBEsol": 1183}, "range_per_cm": [1212, 1243], "normal_intensity_km_per_mol": {"r²SCAN+rVV10": 0.3, "rev-vdW-DF2": 0.3, "PBEsol": 0.1}, "in_plane_intensity_km_per_mol": {"PBEsol": 5.6}}, {"assignment": "rock of CH₃ on C", "at": "C85", "share_percent": 40, "mixed_with": "rock of CH₂ on two C (25%); twist of CH₂ on two C (20%)", "modes": 1, "harmonic_per_cm": {"r²SCAN+rVV10": 1088, "rev-vdW-DF2": 1057, "PBEsol": 1040}, "normal_intensity_km_per_mol": {"r²SCAN+rVV10": 0.1, "rev-vdW-DF2": 0.1, "PBEsol": 0.1}, "in_plane_intensity_km_per_mol": {"PBEsol": 5.0}}, {"assignment": "antisymmetric stretch of H on Ru and Si", "at": "H78", "share_percent": 69, "modes": 1, "harmonic_per_cm": {"r²SCAN+rVV10": 1080, "rev-vdW-DF2": 1029, "PBEsol": 1033}, "harmonic_with_D_per_cm": 778}, {"assignment": "C–C stretch of CH₃ on C", "at": "C85", "share_percent": 32, "mixed_with": "rock of CH₃ on C (32%)", "modes": 1, "harmonic_per_cm": {"r²SCAN+rVV10": 1073, "rev-vdW-DF2": 1046, "PBEsol": 1053}, "normal_intensity_km_per_mol": {"r²SCAN+rVV10": 1.4, "rev-vdW-DF2": 0.1, "PBEsol": 0.0}, "in_plane_intensity_km_per_mol": {"PBEsol": 0.2}, "bond_Å": {"r²SCAN+rVV10": 1.522, "rev-vdW-DF2": 1.527, "PBEsol": 1.519}, "force_constant_eV_per_Å2": 18.6}, {"assignment": "bend of CH on two C and Ru", "at": "C82 C86 C87 C88", "share_percent": 58, "mixed_with": "C–C stretch of CH on two C and Ru (26%)", "modes": 3, "harmonic_per_cm": {"r²SCAN+rVV10": 1039, "rev-vdW-DF2": 1009, "PBEsol": 1009}, "range_per_cm": [1026, 1063], "by_field_per_cm": {"normal": 1050, "in_plane": 1036}, "normal_intensity_km_per_mol": {"r²SCAN+rVV10": 10, "rev-vdW-DF2": 17, "PBEsol": 17}, "in_plane_intensity_km_per_mol": {"PBEsol": 44}}, {"assignment": "C–C stretch of CH₃ on C", "at": "C85", "share_percent": 37, "mixed_with": "rock of CH₃ on C (19%); bend of CH on two C and Ru (17%)", "modes": 1, "harmonic_per_cm": {"r²SCAN+rVV10": 988, "rev-vdW-DF2": 964, "PBEsol": 962}, "normal_intensity_km_per_mol": {"r²SCAN+rVV10": 0.0, "rev-vdW-DF2": 0.1, "PBEsol": 0.2}, "in_plane_intensity_km_per_mol": {"PBEsol": 2.3}, "bond_Å": {"r²SCAN+rVV10": 1.522, "rev-vdW-DF2": 1.527, "PBEsol": 1.519}, "force_constant_eV_per_Å2": 18.6}, {"assignment": "bend of CH on two C and Ru", "at": "C82 C86 C87 C88", "share_percent": 77, "modes": 4, "harmonic_per_cm": {"r²SCAN+rVV10": 872, "rev-vdW-DF2": 845, "PBEsol": 842}, "range_per_cm": [853, 907], "harmonic_with_D_per_cm": 680, "normal_intensity_km_per_mol": {"r²SCAN+rVV10": 4.9, "rev-vdW-DF2": 3.4, "PBEsol": 4.2}, "in_plane_intensity_km_per_mol": {"PBEsol": 36}}, {"assignment": "skeletal bend at CH on two C and Ru", "at": "C82 C87", "share_percent": 35, "mixed_with": "skeletal bend at Ru on five C and two Si (27%); bend of CH on two C and Ru (26%)", "modes": 1, "harmonic_per_cm": {"r²SCAN+rVV10": 831, "rev-vdW-DF2": 804, "PBEsol": 800}, "normal_intensity_km_per_mol": {"r²SCAN+rVV10": 0.1, "rev-vdW-DF2": 0.0, "PBEsol": 0.2}, "in_plane_intensity_km_per_mol": {"PBEsol": 5.3}}, {"assignment": "bend of CH on two C and Ru", "at": "C86 C87", "modes": 1, "harmonic_per_cm": {"r²SCAN+rVV10": 801, "rev-vdW-DF2": 780, "PBEsol": 780}, "harmonic_with_D_per_cm": 620, "normal_intensity_km_per_mol": {"r²SCAN+rVV10": 7.5, "rev-vdW-DF2": 6.9, "PBEsol": 5.3}, "in_plane_intensity_km_per_mol": {"PBEsol": 1.3}}, {"assignment": "rock of CH₂ on two C", "at": "C84", "share_percent": 47, "mixed_with": "rock of CH₃ on C (32%)", "modes": 1, "harmonic_per_cm": {"r²SCAN+rVV10": 784, "rev-vdW-DF2": 763, "PBEsol": 751}, "harmonic_with_D_per_cm": 595, "normal_intensity_km_per_mol": {"r²SCAN+rVV10": 0.6, "rev-vdW-DF2": 0.6, "PBEsol": 1.9}, "in_plane_intensity_km_per_mol": {"PBEsol": 3.7}}, {"assignment": "skeletal bend at C on three C and Ru", "at": "C83", "share_percent": 32, "modes": 2, "harmonic_per_cm": {"r²SCAN+rVV10": 625, "rev-vdW-DF2": 604, "PBEsol": 607}, "range_per_cm": [606, 631], "harmonic_with_D_per_cm": 553, "normal_intensity_km_per_mol": {"r²SCAN+rVV10": 1.0, "rev-vdW-DF2": 1.1, "PBEsol": 1.2}, "in_plane_intensity_km_per_mol": {"PBEsol": 110}}, {"assignment": "bend of SiH on three Si", "at": "Si50 Si51 Si53 Si56", "modes": 8, "harmonic_per_cm": {"r²SCAN+rVV10": 623, "rev-vdW-DF2": 598, "PBEsol": 587}, "range_per_cm": [598, 642], "harmonic_with_D_per_cm": 462, "normal_intensity_km_per_mol": {"r²SCAN+rVV10": 0.6, "rev-vdW-DF2": 0.6, "PBEsol": 0.4}}, {"assignment": "skeletal bend at CH on two C and Ru", "at": "C82 C86 C87", "share_percent": 52, "mixed_with": "antisymmetric Ru–C stretch of CH on two C and Ru (23%)", "modes": 1, "harmonic_per_cm": {"r²SCAN+rVV10": 576, "rev-vdW-DF2": 552, "PBEsol": 558}, "harmonic_with_D_per_cm": 507, "normal_intensity_km_per_mol": {"r²SCAN+rVV10": 0.7, "rev-vdW-DF2": 1.0, "PBEsol": 0.8}, "in_plane_intensity_km_per_mol": {"PBEsol": 7.8}}, {"assignment": "wag of H on Ru and Si", "at": "H78", "share_percent": 69, "modes": 1, "harmonic_per_cm": {"r²SCAN+rVV10": 547, "rev-vdW-DF2": 517, "PBEsol": 515}, "harmonic_with_D_per_cm": 434, "normal_intensity_km_per_mol": {"r²SCAN+rVV10": 1.4, "rev-vdW-DF2": 1.8, "PBEsol": 3.0}}, {"assignment": "skeletal bend at C on three C and Ru", "at": "C83", "share_percent": 22, "mixed_with": "skeletal bend at Ru on five C and two Si (20%)", "modes": 1, "harmonic_per_cm": {"r²SCAN+rVV10": 441, "rev-vdW-DF2": 428, "PBEsol": 432}, "harmonic_with_D_per_cm": 401, "normal_intensity_km_per_mol": {"r²SCAN+rVV10": 0.0, "rev-vdW-DF2": 0.0, "PBEsol": 0.1}, "in_plane_intensity_km_per_mol": {"PBEsol": 6.3}}, {"assignment": "Ru–C stretch of CH on two C and Ru", "at": "C87 C88", "share_percent": 38, "mixed_with": "skeletal bend at CH on two C and Ru (16%)", "modes": 1, "harmonic_per_cm": {"r²SCAN+rVV10": 422, "rev-vdW-DF2": 408, "PBEsol": 419}, "harmonic_with_D_per_cm": 392, "normal_intensity_km_per_mol": {"r²SCAN+rVV10": 0.0, "rev-vdW-DF2": 0.4, "PBEsol": 0.1}, "in_plane_intensity_km_per_mol": {"PBEsol": 30}, "bond_Å": {"r²SCAN+rVV10": 2.151, "rev-vdW-DF2": 2.158, "PBEsol": 2.135}, "force_constant_eV_per_Å2": 7.3}, {"assignment": "symmetric Ru–C stretch of CH on two C and Ru", "at": "C82 C88", "share_percent": 47, "mixed_with": "motion of the slab's own bonds (21%)", "coupling_percent": 7, "modes": 1, "harmonic_per_cm": {"r²SCAN+rVV10": 407, "rev-vdW-DF2": 402, "PBEsol": 409}, "harmonic_with_D_per_cm": 389, "normal_intensity_km_per_mol": {"r²SCAN+rVV10": 2.3, "rev-vdW-DF2": 2.3, "PBEsol": 3.1}, "in_plane_intensity_km_per_mol": {"PBEsol": 19}, "bond_Å": {"r²SCAN+rVV10": 2.141, "rev-vdW-DF2": 2.145, "PBEsol": 2.127}, "force_constant_eV_per_Å2": 7.7}], "strongest_left_out_for_their_coupling": ["Ru–C stretch of CH on two C and Ru"], "agreement": "rev-vdW-DF2's wavenumbers lie a mean 3.0% below r²SCAN+rVV10's, and it agrees on the order of 79 of 79 pairs of bands 20 to 200 cm⁻¹ apart. PBEsol's wavenumbers lie a mean 2.8% below r²SCAN+rVV10's, and it agrees on the order of 72 of 72 pairs of bands 20 to 200 cm⁻¹ apart.", "positions_Å": "Si50 5.93 7.65 13.69; Si51 13.08 11.39 13.70; Si53 7.63 5.94 13.70; Si54 10.29 8.73 13.53; Si55 8.66 10.38 13.65; Si56 11.37 13.09 13.69; H74 5.53 8.00 15.09; H75 13.46 11.01 15.09; H77 8.00 5.55 15.10; H78 10.70 8.45 15.17; H80 10.99 13.47 15.09; Ru81 9.61 9.66 15.74; C82 7.80 9.98 16.84; C83 8.82 10.79 17.42; C84 8.85 12.27 17.58; C85 7.90 13.03 16.66; C86 9.83 9.88 17.92; C87 9.44 8.55 17.65; C88 8.20 8.60 16.91; H89 6.89 10.34 16.37; H90 8.61 12.51 18.63; H91 9.88 12.62 17.42; H92 6.86 12.75 16.84; H93 8.12 12.81 15.61; H94 7.98 14.10 16.81; H95 10.75 10.18 18.41; H96 10.00 7.66 17.88; H97 7.64 7.75 16.56"}, "difference_spectrum": {"about": "r²SCAN+rVV10's harmonic spectrum of the moving groups alone, after the step less before, for a field along the normal, with Gaussian lines 20 cm⁻¹ wide at half height. These are its largest peaks above 1150 cm⁻¹ that come from the bands given, each as the km/mol of one line of the same height. A band that only shifts makes a loss beside a gain, though one of the two can be too low or too weak to be listed. Gases aren't included. Nor are any groups that were held, whose intensities can change by as much or more, as an adsorbate screens or turns them.", "peaks": [{"per_cm": 3227, "gain": 1.4, "mostly": "C–H stretch of CH on two C and Ru"}, {"per_cm": 3087, "gain": 4.7, "mostly": "antisymmetric C–H stretch of CH₃ on C"}, {"per_cm": 3015, "gain": 1.9, "mostly": "symmetric C–H stretch of CH₃ on C"}, {"per_cm": 2979, "gain": 15, "mostly": "symmetric C–H stretch of CH₂ on two C"}, {"per_cm": 2164, "mostly": "Si–H stretch of SiH on three Si"}, {"per_cm": 2137, "mostly": "Si–H stretch of SiH on three Si"}, {"per_cm": 1629, "mostly": "symmetric stretch of H on Ru and Si"}, {"per_cm": 1483, "gain": 1.2, "mostly": "antisymmetric deformation of CH₃ on C"}, {"per_cm": 1454, "gain": 2.0, "mostly": "scissor of CH₂ on two C"}, {"per_cm": 1382, "gain": 1.3, "mostly": "C–C stretch of CH on two C and Ru"}, {"per_cm": 1328, "gain": 5.3, "mostly": "bend of CH on two C and Ru"}, {"per_cm": 1279, "gain": 2.1, "mostly": "twist of CH₂ on two C"}], "held_groups": "By PBEsol's forces in fields of ±0.1 V/Å, and with each bond as a local mode, the held bonds' stretches' summed normal intensity goes from 27 to 16 km/mol for 2 Si–H."}, "run_times": ["r²SCAN+rVV10 relaxation in VASP, after a rough warm-up in PBEsol, 2 runs (80 to 96 atoms): 353 to 1,470 s each on 32 vCPUs (AMD EPYC).", "r²SCAN+rVV10 force constants and dipole derivatives by finite differences in VASP, after a rough warm-up in PBEsol, 10 runs (80 to 96 atoms): 1,436 to 11,000 s each on 32 vCPUs (AMD EPYC).", "r²SCAN+rVV10 forces in two fields along the normal in VASP, after a rough warm-up in PBEsol, 2 runs (80 to 96 atoms): 317 to 633 s each on 32 vCPUs (AMD EPYC).", "rev-vdW-DF2 relaxation in VASP, after a rough warm-up in PBEsol, 2 runs (80 to 96 atoms): 439 to 1,791 s each on 16 vCPUs (AMD EPYC, Intel Xeon).", "rev-vdW-DF2 force constants and dipole derivatives by finite differences in VASP, after a rough warm-up in PBEsol, 6 runs (80 to 96 atoms): 1,046 to 12,245 s each on 16 vCPUs (AMD EPYC).", "rev-vdW-DF2 forces in two fields along the normal in VASP, after a rough warm-up in PBEsol, 2 runs (80 to 96 atoms): 766 to 817 s each on 16 vCPUs (AMD EPYC, Intel Xeon).", "PBEsol relaxation in VASP, after a rough warm-up in PBEsol, 2 runs (80 to 96 atoms): 270 to 1,443 s each on 16 vCPUs (AMD EPYC).", "PBEsol force constants and dipole derivatives by finite differences in VASP, after a rough warm-up in PBEsol, 6 runs (80 to 96 atoms): 602 to 5,993 s each on 16 vCPUs (AMD EPYC, Intel Xeon).", "PBEsol Born charges by perturbation theory in VASP, after a rough warm-up in PBEsol, 2 runs (80 to 96 atoms): 1,192 to 2,185 s each on 16 vCPUs (AMD EPYC, Intel Xeon).", "PBEsol forces in two fields along the normal in VASP, after a rough warm-up in PBEsol, 2 runs (80 to 96 atoms): 228 to 561 s each on 16 vCPUs (AMD EPYC)."]}